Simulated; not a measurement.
{"formula": "C26H24CuN6O6", "space_group": "P-1", "property": "effective masses", "method": {"name": "r²SCAN+rVV10 without spin–orbit coupling or phonons, as the bare bands' conductivity masses, averaged over each edge's carriers at 300 K", "program": "The DFT code and BoltzTraP2 26.3.1"}, "notes": ["A carrier's mass is the harmonic mean over directions.", "The distance to the next band is the least at one k-point, among the states within 0.1 eV of the edge.", "A density-of-states mass is that of one band with both spins which would hold as many carriers.", "The moments are held in their order, which a real crystal may have lost at 300 K. Another order, even of nearly the same energy, can halve or double a heavy mass.", "Values are capped at 50 mₑ. A heavier mass is only rough, and the interpolation's noise can make it far too light.", "Coordinates of k are in the reciprocal axes of the conventional cell.", "The remaining notes are on the crystal's structure and ground state.", "r²SCAN binds monovalent Cu in oxides too weakly against divalent Cu and the metal, by about 0.1 eV for each Cu atom in our test against measurement. So it makes Cu₂O unstable against CuO and Cu, though the real one is stable.", "Without a U, the gap in r²SCAN+rVV10 of a compound with moments on an open d shell can be several times too narrow.", "r²SCAN+rVV10 can choose the wrong magnetic order, or give one to a crystal that really has none."], "caution": "Some of these results are doubtful; see the notes after them.", "values": {"electron_mass_mₑ": "over 50", "electron_masses_by_direction_mₑ": {"at 4° from b": 42, "at 5° from the normal to the ab plane": "over 50", "at 9° from a": "over 50"}, "electron_density_of_states_mass_mₑ": 9.0, "effective_density_of_conduction_states_at_300_K_per_cm3": 6.7e+20, "conduction_bottom_at": "zone-boundary point k = (0.5, 0, 0.5)", "distance_to_the_next_conduction_band_of_its_spin_eV": 0.35, "distance_to_the_conduction_bottom_of_the_other_spin_eV": 0.36, "hole_mass_mₑ": "over 50", "hole_masses_by_direction_mₑ": {"along b": "over 50", "at 10° from the normal to the ab plane": "over 50", "at 12° from a": "over 50"}, "hole_density_of_states_mass_mₑ": 12, "effective_density_of_valence_states_at_300_K_per_cm3": 1.1e+21, "valence_top_at": "zone-boundary point k = (0, 0.5, 0.5)", "distance_to_the_next_valence_band_of_its_spin_eV": 0.75, "distance_to_the_valence_top_of_the_other_spin_eV": 0.32}, "structure": {"cell": {"a": 7.943, "b": 8.238, "c": 9.954, "alpha": 77.03, "beta": 71.19, "gamma": 82.76}, "sites": [["N", "2i", 0.1544, 0.0437, 0.1047], ["N", "2i", 0.4101, 0.6429, 0.2849], ["N", "2i", 0.4565, 0.1958, 0.3234], ["H", "2i", 0.0251, 0.0455, 0.6975], ["H", "2i", 0.0282, 0.643, 0.5596], ["H", "2i", 0.0828, 0.4458, 0.13], ["H", "2i", 0.14, 0.0424, 0.4453], ["H", "2i", 0.1518, 0.5949, 0.3093], ["H", "2i", 0.2278, 0.4593, 0.9483], ["H", "2i", 0.2268, 0.7325, 0.6751], ["H", "2i", 0.3026, 0.5108, 0.0809], ["H", "2i", 0.3499, 0.1363, 0.9178], ["H", "2i", 0.3433, 0.2996, 0.7144], ["H", "2i", 0.4193, 0.7721, 0.7443], ["H", "2i", 0.4657, 0.7766, 0.9572], ["Cu", "1a", 0, 0, 0], ["C", "2i", 0.0983, 0.0172, 0.2497], ["C", "2i", 0.1275, 0.6965, 0.0053], ["C", "2i", 0.1861, 0.5161, 0.0436], ["C", "2i", 0.1689, 0.6556, 0.5033], ["C", "2i", 0.1905, 0.0654, 0.3291], ["C", "2i", 0.2386, 0.6277, 0.3628], ["C", "2i", 0.2802, 0.7065, 0.5665], ["C", "2i", 0.3085, 0.1164, 0.0347], ["C", "2i", 0.3514, 0.1426, 0.2562], ["C", "2i", 0.4045, 0.2162, 0.4643], ["C", "2i", 0.4107, 0.1657, 0.105], ["C", "2i", 0.4589, 0.7259, 0.4863], ["C", "2i", 0.4834, 0.31, 0.6529], ["O", "2i", 0.0005, 0.2413, 0.9024], ["O", "2i", 0.2097, 0.7828, 0.8859], ["O", "2i", 0.2542, 0.1899, 0.5472]], "relaxed_in": "r²SCAN+rVV10", "starting_structure": "a measured one from the Crystallography Open Database"}, "ground_state": {"method": "r²SCAN+rVV10", "program": "dft", "energy_above_hull_meV_per_atom": 203, "magnetic_order": "ferromagnetic", "kind_of_order_is_decided_in_this_method": false}, "notes_on_the_results": {"notes": ["Electrons, whose edge lies at the zone-boundary point k = (0.5, 0, 0.5): 42.2 mₑ at 4° from b, 160 at 5° from the normal to the ab plane and 280 at 9° from a, with a harmonic mean of 90. Their density-of-states mass, that of one band with both spins which would hold as many carriers as all their valleys do, is 8.95 mₑ. At the edge's own wavevector, the next band of its spin lies 0.62 eV higher. Among the states within 0.1 eV of the edge, that vertical distance falls to about 0.35 eV. The other spin's edge lies about 0.36 eV higher.", "Holes, whose edge lies at the zone-boundary point k = (0, 0.5, 0.5): 60 mₑ along b, 820 at 10° from the normal to the ab plane and 1200 at 12° from a, with a harmonic mean of 160. Their density-of-states mass, that of one band with both spins which would hold as many carriers as all their valleys do, is 12.5 mₑ. At the edge's own wavevector, the next band of its spin lies 0.77 eV lower. Among the states within 0.1 eV of the edge, that vertical distance falls to about 0.75 eV. The other spin's edge lies about 0.32 eV lower.", "HSE06 puts the conduction bottom at Γ, so the electrons' masses may differ from these.", "HSE06 puts the valence top at zone-boundary point k = (0.5, 0.5, 0.5), so the holes' masses may differ from these.", "The gap of these bands, 1.82 eV, is well under HSE06's, 3.75, but HSE06 can overstate the gaps of such compounds, so either may be the nearer.", "The remaining notes are on the crystal's structure and ground state.", "Its volume ends 5% smaller than in the measured structure from which it began. The calculation leaves out thermal and zero-point expansion.", "The magnetic order is undecided, since the lowest states are too close to rank with confidence. The spins lie 7.9 Å or more apart and hardly couple, so they would be paramagnetic at all but the lowest temperatures."], "on_the_method": {"known_error": "We have no test on magnets or on crystals of molecules or on bands as narrow as its electrons' and holes', whose masses depend strongly on the functional, and whose real carriers often hop as small polarons."}}, "run_times": {"this_property": ["r²SCAN+rVV10 single point with band energies, 4 runs (63 atoms, 80 k-points, spin-polarised): from 76 s (bands at 40 k-points) to 3.5 min (bands at 320 k-points) on 16 vCPUs (Intel Xeon), summing to 10 min.", "BoltzTraP2, band interpolation and Boltzmann transport (63 atoms, 5 bands, 51 irreducible k-points): 3 s on 4 vCPUs (AMD EPYC).", "Together these used 2.7 vCPU-hours."]}}